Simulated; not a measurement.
{"formula": "PtS2", "space_group": "P-3m1", "property": "lattice thermal conductivity", "of": {"temperature_K": 300}, "method": {"name": "the phonons' Boltzmann equation with three-phonon, four-phonon and isotope scattering, and wave-like tunnelling between branches, on forces from r²SCAN+rVV10", "program": "The DFT code, phono3py 4.13 and FourPhonon 1.3, with our own scripts for the force constants", "known_error": "In our test of r²SCAN+rVV10 near 300 K on 14 crystals of layers or chains, and none of molecules, it was typically a factor of 1.4 from the measured value, and mostly too high."}, "notes": ["The conductivity is a mean over directions, for the perfect lattice as it is at 0 K, whether or not that survives to this temperature.", "The force constants were fitted to the forces in 96 randomly displaced supercells, with Born charges found by perturbation theory with r²SCAN.", "Across weak bonds the value is the least sure: in three layered crystals, other random supercells moved it by 11 to 24%, and the ratio of the best direction to the worst by up to 37%.", "The strongest bonds set the cubic forces' share, which says little of a loosely held atom.", "The carriers' medians are weighted by the heat that each mode carries, and that of the free path needn't be the product of the other two. These medians follow whichever modes still carry the heat, so more scattering can raise them.", "The carriers' speed along a direction is only its part that way, and the figures that name no direction are of the mean.", "Branches are counted from the lowest at each wavevector.", "The phonons' mesh has 6,615 wavevectors, and a listed mode's share of the heat is that of all its equivalent wavevectors together. The modes nearest Γ also stand for the longer waves that the mesh misses, so their shares, and those of the lowest frequencies, depend on the mesh.", "The grains' walls are taken to scatter every phonon. The values by axis within one grain have the bulk crystal's tunnelling.", "Wavevectors q are in the reciprocal axes of the conventional cell.", "The values leave out spin–orbit coupling."], "caution": "Some of these results are doubtful; see the notes after them.", "structure": {"cell": {"a": 3.552, "c": 5.128}, "sites": [["Pt", "1a", 0, 0, 0], ["S", "2d", "1/3", "2/3", 0.2391]], "relaxed_in": "r²SCAN+rVV10", "starting_structure": "a calculated one from the Open Quantum Materials Database"}, "values": {"conductivity_W_per_m_K": 89, "conductivity_by_axis_W_per_m_K": {"a": 130, "b": 130, "c": 5.9}, "isotopically_pure_conductivity_W_per_m_K": 91, "conductivity_in_100_nm_grains_W_per_m_K": 30, "conductivity_by_axis_within_one_100_nm_grain_W_per_m_K": {"a": 43, "b": 43, "c": 1.9}, "frequency_below_which_heat_is_carried_in_100_nm_grains_cm-1": {"50%": 98, "90%": 158}, "percent_of_heat_by_the_lowest_three_branches_in_100_nm_grains": 96, "lattice_thermal_diffusivity_mm2_per_s": 46, "isochoric_heat_capacity_MJ_per_m3_K": 1.94, "heat_carriers": {"median_free_path_nm": 200, "median_speed_km_per_s": 3.1, "median_lifetime_ps": 46, "percent_of_heat_capacity_that_carries_half_the_heat": 5.2}, "heat_carriers_along_the_best_direction": {"median_speed_km_per_s": 2.7, "median_lifetime_ps": 46, "percent_of_heat_capacity_that_carries_half_the_heat": 3.5}, "heat_carriers_along_the_worst_direction": {"median_speed_km_per_s": 1.0, "median_lifetime_ps": 98, "percent_of_heat_capacity_that_carries_half_the_heat": 0.11}, "frequency_below_which_heat_is_carried_cm-1": {"50%": 90, "90%": 139}, "percent_of_heat_by_frequency_cm-1": {"0 to 20": 3, "20 to 40": 9, "40 to 60": 13, "60 to 80": 15, "80 to 100": 23, "100 to 120": 20, "120 to 140": 8, "140 to 160": 5, "over 160": 5}, "percent_of_heat_by_branch": {"1": 24, "2": 35, "3": 40, "4": 0, "5": 0, "6": 0, "7 to 9": 0}, "modes_that_carry_the_most_heat": [{"branch": 3, "at": "q = (1/21, 0, 1/15)", "equivalent_wavevectors": 6, "frequency_cm-1": 27, "speed_km_per_s": 4.9, "lifetime_ps": 430, "percent_of_heat": 1.8}, {"branch": 3, "at": "q = (1/21, 0, 0)", "equivalent_wavevectors": 6, "frequency_cm-1": 27, "speed_km_per_s": 5.3, "lifetime_ps": 260, "percent_of_heat": 1.6}, {"branch": 3, "at": "q = (0, 0, 1/15)", "equivalent_wavevectors": 2, "frequency_cm-1": 8, "speed_km_per_s": 1.9, "lifetime_ps": 5700, "percent_of_heat": 1.2}, {"branch": 3, "at": "q = (1/21, 1/21, 1/15)", "equivalent_wavevectors": 12, "frequency_cm-1": 48, "speed_km_per_s": 5.0, "lifetime_ps": 120, "percent_of_heat": 0.8}, {"branch": 2, "at": "q = (0, 1/21, 1/15)", "equivalent_wavevectors": 6, "frequency_cm-1": 16, "speed_km_per_s": 2.8, "lifetime_ps": 570, "percent_of_heat": 0.8}, {"branch": 3, "at": "q = (1/21, 1/21, 0)", "equivalent_wavevectors": 6, "frequency_cm-1": 47, "speed_km_per_s": 5.1, "lifetime_ps": 140, "percent_of_heat": 0.6}, {"branch": 2, "at": "q = (1/21, 0, 0)", "equivalent_wavevectors": 6, "frequency_cm-1": 16, "speed_km_per_s": 3.2, "lifetime_ps": 250, "percent_of_heat": 0.6}, {"branch": 3, "at": "q = (2/21, 0, 1/15)", "equivalent_wavevectors": 6, "frequency_cm-1": 53, "speed_km_per_s": 5.0, "lifetime_ps": 150, "percent_of_heat": 0.5}], "heat_capacity_weighted_anharmonic_linewidth_percent_of_frequency": 0.27, "cubic_forces_at_classical_thermal_displacements_percent_of_harmonic": 12, "four_phonon_percent_of_heat_carrying_phonons_scattering": 4, "tunnelling_percent_of_conductivity": 0}, "measured": ["Measured on PtS2 (P-3m1): thermal conductivity 85.6 W/(m K) (film, 4 nm, in the basal plane, 295 K, optothermal Raman)."], "ground_state": {"method": "r²SCAN+rVV10", "program": "dft", "energy_above_hull_meV_per_atom": 0, "magnetic_order": "none"}, "notes_on_the_results": {"notes": ["The conductivity would be 9% higher without four-phonon scattering, and 34% lower in the relaxation-time approximation.", "Our own correction for the longest sound waves, which phono3py's mesh samples poorly, gives 3% of the conductivity.", "By the fitted force constants, the lowest optical mode at Γ is 304 cm⁻¹, moving the atoms mostly perpendicular to c, with 100% of its kinetic energy on S; and the lowest mode of the waves that double the cell, at A, is 34 cm⁻¹, moving the atoms mostly perpendicular to c, with 79% of its kinetic energy on Pt and 21% on S. Under 40 cm⁻¹ the fit can be off by tens of cm⁻¹, and can hide a weak instability.", "A separate calculation of its harmonic spectrum, by frozen waves, found no imaginary mode at its own wavevectors.", "The remaining notes are on the crystal's structure and ground state.", "The crystal's relaxation began in space group C2/m with 3 atoms in the primitive cell, and ended within 0.03 Å of the higher symmetry of space group P-3m1.", "At its size, the gap in r²SCAN+rVV10 is typically 20 to 40% too narrow, by our tests, and can be under half the real one."]}, "run_times": {"this_property": ["Drawing of randomly displaced supercells: 1 s on 4 vCPUs (Intel Xeon).", "r²SCAN+rVV10 single point, 40 runs: from 7 s (24 atoms, 18 k-points) to 17 s (30 atoms, 3×3×3 k-mesh) on 16 vCPUs (AMD EPYC), summing to 6.7 min.", "r²SCAN+rVV10 single point, 60 runs: from 8 s (18 atoms, 20 k-points) to 25 s (27 atoms, 12 k-points) on 4 vCPUs (AMD EPYC), summing to 17 min.", "r²SCAN DFPT permittivity and Born charges with their ground state (3 atoms, 450 k-points, 1,323-point k-mesh for the density and further k-points of its own for the field's response): 23 s on 4 vCPUs (AMD EPYC).", "phono3py and FourPhonon, phonon Boltzmann transport with three-phonon scattering and randomly sampled four-phonon processes, after a fit of force constants to given forces (3 atoms, 6,615 three-phonon q-points): 10 min on 16 vCPUs (AMD EPYC).", "Together these used 5.7 vCPU-hours."]}}